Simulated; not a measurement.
{"formula": "EuTiN2", "space_group": "Pmmn", "property": "Mössbauer parameters", "of": {"nucleus": "151Eu"}, "method": {"name": "r²SCAN", "program": "dft", "known_error": "In our tests its isomer shifts missed 26 measured ones by 1.3 mm/s on average, of a range of 14."}, "notes": ["The parameters are for atoms at rest. Velocities are for the γ ray of 21.54 keV. The coupling is eQVzz, for the ground level's tabulated quadrupole moment Q of +903 mb (Stone, IAEA, INDC(NDS)-0833, 2021).", "The isomer shift is against EuF₃, from the density at the nucleus by a straight line that is fitted to the measured shifts of 26 sites. It spreads the shifts of Eu(II) about half as widely again as they are measured. For Eu(III) it has held only in oxides and a fluoride. Beside Cl and Br, r²SCAN left that ion partly divalent, and its shift 4 mm/s too low. We haven't compared this nucleus's calculated couplings with measured ones.", "Spin–orbit coupling is left out, which can move the gradients at and beside Eu. In our tests it moved some heavy elements' by next to nothing, and Bi's in Bi₂Se₃ by over half.", "The gradients are those of the magnetic state, whose order, uneven filling of the orbitals or slight distortion can give a site a gradient or an asymmetry that the structure's symmetry forbids.", "In a metal, Eu that is really trivalent or of intermediate valence can come out too nearly divalent, with a shift that is several mm/s too low.", "The remaining notes are on the crystal's structure and ground state.", "r²SCAN can make the volume of a compound of divalent Eu 5% too small.", "r²SCAN can choose the wrong magnetic order in a metal."], "caution": "The crystal's structure or ground state is in some doubt; see the notes after the results.", "values": {"sites": {"Eu": {"isomer_shift_mm_per_s": -8.5, "quadrupole_coupling_mm_per_s": -5.55, "Vzz_1e21_V_per_m2": -4.42, "asymmetry": 0.73, "Vzz_axis": "along b"}}}, "structure": {"origin_choice": 2, "cell": {"a": 3.645, "b": 3.997, "c": 7.586}, "sites": [["Eu", "2a", 0.25, 0.25, 0.158], ["Ti", "2a", 0.25, 0.25, 0.5868], ["N", "2a", 0.25, 0.25, 0.833], ["N", "2b", 0.25, 0.75, 0.533]], "relaxed_in": "r²SCAN", "starting_structure": "a calculated one, made by putting other elements into a structure from the Materials Project or the Crystallography Open Database and relaxing it with the learned potential PET-OMat"}, "ground_state": {"method": "r²SCAN", "program": "dft", "energy_above_hull_meV_per_atom": 0, "magnetic_order": "ferromagnetic"}, "notes_on_the_results": {"notes": ["No hyperfine field is given, since in our tests at Eu and Gd its contact part was 3 to 8 times the whole measured field.", "The remaining notes are on the crystal's structure and ground state.", "r²SCAN puts europium's filled 4f states too high, which often closes a gap, and then makes its magnetic order unreliable. In that functional the crystal's electrons nearly fill whole bands, so the real one may well be a semiconductor."]}, "run_times": {"this_property": ["r²SCAN single point with electric field gradients, 2 runs (8 atoms, spin-polarised): 32 s (1,584 k-points) and 60 s (3,570 k-points) on 16 vCPUs (AMD EPYC)."]}}